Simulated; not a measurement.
{"formula": "ZnIn2Te2Se2", "space_group": "P1", "property": "band gap", "method": {"name": "HSE06, without phonons or spin–orbit coupling, but for the values that name the coupling", "program": "dft", "known_error": "In our tests on 150 semiconductors to which it gave 1 to 4 eV, HSE06 missed the measured gap by 0.3 eV on average, and was up to about 1 eV too narrow in ionic ones."}, "notes": ["The change that spin–orbit coupling makes to the gap is from HSE06 made self-consistent with it.", "In our tests on 16 gaps under 4 eV, HSE06 with the coupling was 0.2 eV narrower than measured on average, and it can be 1 eV narrower in an ionic crystal."], "values": {"band_gap_eV": 1.62, "gap_type": "direct", "valence_top_at": "Γ", "conduction_bottom_at": "Γ", "least_direct_gap_eV": 1.62, "band_gap_with_spin_orbit_eV": 1.46, "least_direct_gap_with_spin_orbit_eV": 1.46}, "structure": {"cell": {"a": 5.873, "b": 5.975, "c": 7.273, "alpha": 113.28, "beta": 113.78, "gamma": 89.95}, "sites": [["Zn", "1a", 0, 0, 0], ["In", "1a", 0.5018, 0.4708, 0.0062], ["In", "1a", 0.7307, 0.2332, 0.5034], ["Te", "1a", 0.1323, 0.6365, 0.7302], ["Te", "1a", 0.9264, 0.8531, 0.2739], ["Se", "1a", 0.344, 0.367, 0.2568], ["Se", "1a", 0.6118, 0.0805, 0.7504]], "relaxed_in": "r²SCAN+rVV10", "starting_structure": "a calculated one from the Open Quantum Materials Database"}, "ground_state": {"method": "r²SCAN+rVV10", "program": "dft", "energy_above_hull_meV_per_atom": 10, "band_gap_eV": 1.24, "band_gap_with_spin_orbit_eV": 1.1, "magnetic_order": "none"}, "run_times": {"this_property": ["HSE06 single point with band energies, 2 runs (7 atoms): 17 s (3×3×3 k-mesh, bands at 1 k-point) and 49 s (100 k-points, bands at 4 k-points) on 16 vCPUs (AMD EPYC).", "HSE06+SOC single point with band energies (7 atoms, 3×3×3 k-mesh, bands at 1 k-point): 2.1 min on 16 vCPUs (AMD EPYC).", "Together these used 51 vCPU-minutes."]}}